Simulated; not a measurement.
{"formula": "La3Au7Si4", "space_group": "C2/m", "property": "optical response and colour of a metal", "method": {"name": "r²SCAN", "program": "dft", "known_error": "In our tests on 21 metals, its reflectance near 633 nm missed the measured one by 4 percentage points in the median, but by 19 to 28 in copper, TiN and AuAl₂, and in an earlier test by 38 in VN."}, "notes": ["The spectrum is that of independent particles, without local fields or spin–orbit coupling. The free electrons' damping isn't calculated, but taken as 0.1 eV. The transitions between bands are smeared by 0.1 eV, and their lifetimes, which would smooth peaks and dips, are left out.", "A reflectance is a flat surface's at normal incidence, and the colour is that of its mirror reflection in daylight. They and ε are means over polarisations. The film is free-standing and has that mean ε, and the sunlight is AM1.5G. The sphere is far smaller than the wavelength, and a value for a range is a mean over photon energy.", "r²SCAN puts the filled d bands of Au too high, so any transitions from them begin too low, in a true metal by some tenths of an eV. r²SCAN misplaces the f levels of La, so the transitions from or to them are unreliable.", "The lowest plasmon is taken as the first energy at which ε₁ rises through zero with an ε₂ under 2, or under 5 if that zero is sharp. The strongest peak of energy loss can lie far higher. Over 8 eV ε₁ often grazes zero, so the plasmon can be many eV wide, and another zero could have counted. Its energy hasn't been tested against measurement."], "structure": {"cell": {"a": 16.512, "b": 4.399, "c": 9.649, "beta": 126.07}, "sites": [["La", "2a", 0, 0, 0], ["La", "4i", 0.3117, 0, 0.3073], ["Au", "2c", 0, 0, 0.5], ["Au", "4i", 0.1562, 0, 0.4125], ["Au", "4i", 0.3291, 0, 0.9696], ["Au", "4i", 0.489, 0, 0.7089], ["Si", "4i", 0.1244, 0, 0.8417], ["Si", "4i", 0.3341, 0, 0.7117]], "relaxed_in": "r²SCAN", "starting_structure": "a calculated one from the Alexandria database"}, "values": {"unscreened_plasma_energy_of_free_electrons_eV": 3.04, "least_unscreened_plasma_energy_over_polarisations_eV": 2.6, "polarisation_of_plasmon_and_onset": "in the direction in which the crystal conducts best", "lowest_plasmon_eV": 13.09, "interband_onset_eV": null, "reflectance_percent": {"450 nm": 53, "550 nm": 55, "633 nm": 56, "650 nm": 57}, "permittivity_at_633_nm": {"ε1": -0.49, "ε2": 22}, "interband_ε2": {"0.5 eV": 55, "0.75 eV": 37, "1 eV": 29, "1.25 eV": 26, "1.5 eV": 27, "2 eV": 22, "3 eV": 12, "5 eV": 7.4}, "plasmonic_quality_−ε1/ε2_at_633_nm": 0.02, "colour_CIELAB": {"L*": 79, "a*": 0, "b*": 2, "C*": 2}, "sunlight_absorbed_by_an_opaque_piece_percent": 44, "daylight_through_a_10_nm_film_percent": 22, "width_of_hyperbolic_range_eV": 0.0, "absorption_of_a_small_sphere_in_water_um2_per_um3": {"400 to 700 nm": 16, "700 to 1350 nm": 4.8}, "mean_interband_ε2_from_800_to_2500_nm": 33}, "ground_state": {"method": "r²SCAN", "program": "dft", "energy_above_hull_meV_per_atom": 75, "magnetic_order": "none"}, "notes_on_the_results": {"notes": ["The free electrons' plasma energy is 3.04 eV (3.7 along b, 2.7 at 53° from a and 2.6 at 17° from c). The plasmon is given for light polarised in the direction in which the crystal conducts best. That polarisation's ε₁ first rises through zero at 0.99 eV, but with an ε₂ of 27 that is too damped to count as a plasmon. The lowest zero that is sharp, or has little loss, is the plasmon at 13.09 eV.", "For light polarised in the direction in which the crystal conducts best, the ε₂ of the transitions between bands is already over 1 at 0.3 eV, the lowest energy that is looked at, so no onset is given. A clear window, in which it stays under 1 just above the plasmon, is looked for only where the plasmon lies under 5 eV.", "At 633 nm, by axis, ε is −4.0 + 23i along a, 0.03 + 25i along b and 2.5 + 19i perpendicular to the ab plane. Depending on the polarisation, the reflectance runs from 51 to 60%, a contrast of 9 points.", "The absorption of a small sphere of it in water has no strong, clear peak between 0.5 and 5 eV, but rises to 64 μm² per μm³ by 5 eV. The sphere's plasmon needs ε₁ near −3.5 and a small ε₂.", "From 1.72 eV to 2.65 eV, ε₁ is negative for one polarisation and positive for another, and that is the widest of several such stretches. But to count as hyperbolic it has to be larger in size than ε₂ in both, and no such range is 0.05 eV wide. Within that stretch it comes nearest at 2.00 eV, where ε is −3.2 + 22i along a and 2.7 + 19i perpendicular to the ab plane."]}, "run_times": {"this_property": ["r²SCAN single point with independent-particle optics (14 atoms, 240 k-points, 210 bands, k·p interpolation between the k-points): 52 s on 16 vCPUs (AMD EPYC)."]}}